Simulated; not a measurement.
{"formula": "Ag", "space_group": "P6_3/mmc", "property": "shifts of the vibrations at Γ with pressure", "method": {"name": "harmonic modes at Γ, from force constants by perturbation theory in r²SCAN, in cells with 2% less and more volume, with the shape and atoms relaxed", "program": "The DFT code, with our own scripts for the modes and their slopes", "known_error": "In our only test on a metal, Sb, the slope was nearly twice the measured one, while in 14 insulators without moments, half of 62 measured slopes, all under 10 cm⁻¹ per GPa, were met within 0.4."}, "notes": ["A Grüneisen parameter is −d ln ν/d ln V, and a slope is that times the frequency over the bulk modulus, both at zero pressure and 0 K.", "Under 50 cm⁻¹ neither a Grüneisen parameter nor a slope counts as a value, since a small error in the forces can change them much.", "In our tests, two codes' Grüneisen parameters differed by up to 0.15 for lines above 170 cm⁻¹, and mostly by up to 0.4 for those from 90 to 150, and none under 90 was compared. For a line near 90 cm⁻¹ that pressure softens fast, they were −5.9 and −4.4.", "In our tests on 20 non-magnetic metals in r²SCAN, 1.5 times the k-points along each axis changed the highest line's Grüneisen parameter by 3% or less in 18, and by 10 and 14% in the other two.", "The k-points can move a metal's low modes far: in our tests a denser mesh raised one by half in one metal, and made a large imaginary one real in another."], "caution": "Some of these results are doubtful; see the notes after them.", "structure": {"cell": {"a": 2.9, "c": 9.504}, "sites": [["Ag", "2a", 0, 0, 0], ["Ag", "2c", "1/3", "2/3", 0.25]], "relaxed_in": "r²SCAN", "starting_structure": "a calculated one from the Materials Project"}, "values": {"highest_mode_slope_cm-1_per_GPa": 4.5, "highest_mode_gruneisen_parameter": 2.8, "least_gruneisen_parameter_of_modes_from_50_cm-1": 2.1, "modes": [{"frequency_cm-1": 47, "symmetry": "E2g", "allowed_in": "Raman", "gruneisen_parameter": null, "slope_cm-1_per_GPa": null}, {"frequency_cm-1": 50, "symmetry": "E2u", "allowed_in": "neither Raman nor infrared", "gruneisen_parameter": null, "slope_cm-1_per_GPa": null}, {"frequency_cm-1": 69, "symmetry": "E1u", "allowed_in": "infrared", "gruneisen_parameter": 2.1, "slope_cm-1_per_GPa": 1.4}, {"frequency_cm-1": 120, "symmetry": "B1g", "allowed_in": "neither Raman nor infrared", "gruneisen_parameter": 2.7, "slope_cm-1_per_GPa": 3.2}, {"frequency_cm-1": 121, "symmetry": "B2u", "allowed_in": "neither Raman nor infrared", "gruneisen_parameter": 2.7, "slope_cm-1_per_GPa": 3.2}, {"frequency_cm-1": 165, "symmetry": "A2u", "allowed_in": "infrared", "gruneisen_parameter": 2.8, "slope_cm-1_per_GPa": 4.5}], "bulk_modulus_GPa": 103, "percent_change_of_axes_for_1_percent_of_volume": {"a": 0.34, "c": 0.32}}, "measured": ["Measured on Ag (phase not stated): bulk modulus 103.6 GPa (293 K, cubic, from single-crystal elastic constants).", "Measured on Ag (fcc, Fm-3m): bulk modulus 103 GPa (polycrystal).", "Measured on Ag (Fm-3m): bulk modulus 104 GPa (single crystal, 300 K, ultrasonic pulse-echo)."], "ground_state": {"method": "r²SCAN", "program": "dft", "energy_above_hull_meV_per_atom": 0, "magnetic_order": "none"}, "notes_on_the_results": {"notes": ["If it's really a metal, free electrons largely hide the infrared lines.", "A separate calculation of its harmonic spectrum, by frozen waves, found no imaginary mode at its own wavevectors."]}, "run_times": {"this_property": ["r²SCAN relaxation in a fixed cell, 5 runs (4 atoms, 3,703 k-points, 1 step): 9 to 12 s each on 16 vCPUs (Intel Xeon), summing to 49 s.", "r²SCAN DFPT Γ-point phonons with their ground state, 3 runs (4 atoms, 3,703 k-points): 4.6 to 6.1 min each on 16 vCPUs (Intel Xeon), summing to 16 min.", "Together these used 4.5 vCPU-hours."]}}